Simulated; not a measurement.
{"formula": "Hf2Pt2Sn", "space_group": "P4/mbm", "property": "Mössbauer parameters", "of": {"nucleus": "119Sn"}, "method": {"name": "r²SCAN", "program": "dft", "known_error": "In our tests its isomer shifts missed 27 measured ones by 0.12 mm/s on average, and its splittings were typically a quarter off, and too large for tin(II)."}, "notes": ["The parameters are for atoms at rest. Velocities are for the γ ray of 23.87 keV. The splitting has the sign of eQVzz, for the excited level's tabulated quadrupole moment Q of −132 mb (Stone, IAEA, INDC(NDS)-0833, 2021).", "The isomer shift is against CaSnO₃ or SnO₂, from the density at the nucleus by a straight line that is fitted to the measured shifts of 27 sites. How well it ranks similar crystals hasn't been tested.", "Spin–orbit coupling is left out, which can move the gradients at and beside Hf, Pt and Sn. In our tests it moved some heavy elements' by next to nothing, and Bi's in Bi₂Se₃ by over half."], "structure": {"cell": {"a": 7.5, "c": 3.413}, "sites": [["Hf", "4g", 0.1664, 0.6664, 0], ["Pt", "4h", 0.3694, 0.8694, 0.5], ["Sn", "2b", 0, 0, 0.5]], "relaxed_in": "r²SCAN", "starting_structure": "a calculated one from the Open Quantum Materials Database"}, "values": {"sites": {"Sn": {"isomer_shift_mm_per_s": 1.61, "quadrupole_splitting_mm_per_s": -0.29, "Vzz_1e21_V_per_m2": 3.46, "asymmetry": 0, "Vzz_axis": "along c"}}}, "ground_state": {"method": "r²SCAN", "program": "dft", "energy_above_hull_meV_per_atom": 159, "magnetic_order": "none"}, "notes_on_the_results": {"notes": ["By Löwdin's projections, Sn's valence shell holds 1.38 s and 2.98 p electrons, of which the p orbital along the axis of Vzz holds 0.93 electrons, and the two across it 1.02 each on average. These counts move charge from anions to cations, so they compare only between sites with like neighbours, and to about 0.03 electron. In our tests an imbalance of under 0.2 electron followed the gradient poorly. In a few test crystals an s electron was worth about +3.6 mm/s of shift, and a p electron −0.4.", "The remaining notes are on the crystal's structure and ground state.", "Another structure of this formula, one built by analogy in space group P4_2/mnm, lies 45 meV per atom below the crystal."]}, "run_times": {"this_property": ["r²SCAN single point with electric field gradients (10 atoms, 2,106 k-points): 35 s on 16 vCPUs (Intel Xeon).", "r²SCAN single point with electric field gradients (10 atoms, 980 k-points): 2.7 min on 4 vCPUs (Intel Xeon).", "r²SCAN single point (10 atoms, 450 k-points): 2.2 min on 4 vCPUs (Intel Xeon).", "Together these used 29 vCPU-minutes."]}}